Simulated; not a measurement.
{"formula": "Fe2Ni8Sn", "space_group": "C2/m", "property": "Mössbauer parameters", "of": {"nucleus": "119Sn"}, "method": {"name": "r²SCAN", "program": "dft", "known_error": "In our tests its isomer shifts missed 27 measured ones by 0.12 mm/s on average, and its splittings were typically a quarter off, and too large for tin(II)."}, "notes": ["The parameters are for atoms at rest. Velocities are for the γ ray of 23.87 keV. The splitting has the sign of eQVzz, for the excited level's tabulated quadrupole moment Q of −132 mb (Stone, IAEA, INDC(NDS)-0833, 2021).", "The hyperfine field rests on the calculated magnetic order, leaves out its orbital and dipolar parts, and isn't given as a value. At Sb in Pd₂MnSb it was 15% too large (Phys. Rev. C 13, OSTI 7362589).", "The isomer shift is against CaSnO₃ or SnO₂, from the density at the nucleus by a straight line that is fitted to the measured shifts of 27 sites. How well it ranks similar crystals hasn't been tested.", "Spin–orbit coupling is left out, which can move the gradients at and beside Sn. In our tests it moved some heavy elements' by next to nothing, and Bi's in Bi₂Se₃ by over half.", "The gradients are those of the magnetic state, whose order, uneven filling of the orbitals or slight distortion can give a site a gradient or an asymmetry that the structure's symmetry forbids.", "The remaining notes are on the crystal's structure and ground state.", "r²SCAN puts the magnetic metals Cr, Fe and Co too low in energy beside many of their compounds, so one that has been made can seem unstable, most of all where that element is among its competing phases.", "r²SCAN can give a metal moments that are too large, or that the real one lacks, and can choose the wrong order."], "structure": {"cell": {"a": 12.897, "b": 3.6, "c": 5.697, "beta": 105.81}, "sites": [["Fe", "4i", 0.2742, 0, 0.352], ["Ni", "4i", 0.0951, 0, 0.4669], ["Ni", "4i", 0.1852, 0, 0.9104], ["Ni", "4i", 0.3547, 0, 0.801], ["Ni", "4i", 0.4522, 0, 0.2857], ["Sn", "2a", 0, 0, 0]], "relaxed_in": "r²SCAN", "starting_structure": "a calculated one from the Alexandria database"}, "values": {"sites": {"Sn": {"isomer_shift_mm_per_s": 1.35, "quadrupole_splitting_mm_per_s": 0.24, "Vzz_1e21_V_per_m2": -2.81, "asymmetry": 0.55, "Vzz_axis": "at 15° to its shortest bond (to Ni)", "contact_hyperfine_field_T": null}}}, "ground_state": {"method": "r²SCAN", "program": "dft", "energy_above_hull_meV_per_atom": 78, "magnetic_order": "ferromagnetic"}, "notes_on_the_results": {"notes": ["At Sn the calculation gives a contact hyperfine field of +10.2 T, counted as positive along the crystal's net spin moment.", "By Löwdin's projections, Sn's valence shell holds 1.46 s and 3.27 p electrons, of which the p orbital along the axis of Vzz holds 1.11 electrons, and the two across it 1.08 each on average. These counts move charge from anions to cations, so they compare only between sites with like neighbours, and to about 0.03 electron. In our tests an imbalance of under 0.2 electron followed the gradient poorly. In a few test crystals an s electron was worth about +3.6 mm/s of shift, and a p electron −0.4."]}, "run_times": {"this_property": ["r²SCAN single point with electric field gradients, 2 runs (11 atoms, spin-polarised): 90 s (800 k-points) and 3.0 min (1,440 k-points) on 16 vCPUs.", "r²SCAN single point (11 atoms, 768 k-points, spin-polarised): 2.3 min on 16 vCPUs (Intel Xeon).", "Together these used 1.8 vCPU-hours."]}}